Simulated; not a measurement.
{"formula": "Ag5AuF4", "space_group": "Cm", "property": "refractive index and optical absorption", "method": {"name": "r²SCAN by independent particles, moved to HSE06's gap, without excitons, local fields, phonons or spin–orbit coupling", "program": "dft", "known_error": "In our tests on 54 crystals with direct gaps over 1.2 eV, it missed the refractive index measured below the gap by 3% on average, while Abbe numbers were about a quarter too high, and absorption near the edge was often only half the measured."}, "notes": ["If p, d or f levels of Au form a band edge, spin–orbit coupling mixes them, which can brighten a weak or forbidden transition, though not one that parity forbids, and can shrink the spread between polarisations.", "The onsets share the error of HSE06's gap. In our tests on 80 compounds of Cu or Ag, HSE06 missed the measured gap by 0.35 eV on average, and was usually too narrow.", "Coordinates of k are in the reciprocal axes of the conventional cell.", "The remaining notes are on the crystal's structure and ground state.", "r²SCAN puts Cu's and Ag's filled d levels too high, so such a compound's gap is typically 1 to 2 eV too narrow, and can close."], "caution": "Some of these results are doubtful; see the notes after them.", "structure": {"cell": {"a": 6.188, "b": 10.458, "c": 5.45, "beta": 113.61}, "sites": [["Ag", "2a", 0, 0, 0], ["Ag", "4b", 0.0274, 0.1349, 0.4536], ["Ag", "4b", 0.1131, 0.3658, 0.9967], ["Au", "2a", 0.6495, 0, 0.4417], ["F", "4b", 0.2151, 0.1606, 0.9241], ["F", "4b", 0.4183, 0.1554, 0.5295]], "relaxed_in": "r²SCAN", "starting_structure": "a calculated one from the Alexandria database"}, "values": {"refractive_index_at_long_wavelengths": 2.37, "electronic_permittivity": 5.64, "refractive_index_at_589_nm": 2.71, "refractive_index_at_589_nm_by_polarisation": {"at 40° from a": 2.59, "along b": 2.61, "at 17° from c": 2.91}, "birefringence_at_long_wavelengths": 0.206, "birefringence_at_589_nm": 0.316, "abbe_number": null, "onset_of_direct_absorption_at_1_per_μm_eV": 2.16, "onset_above_band_gap_eV": 0.13, "onset_of_direct_absorption_at_10_per_μm_eV": 2.84, "direct_absorption_at_589_nm_per_μm": 0, "efficiency_of_an_ideal_solar_cell_0.5_μm_thick_by_direct_absorption_percent": 16.5}, "ground_state": {"method": "r²SCAN", "program": "dft", "energy_above_hull_meV_per_atom": 36, "magnetic_order": "none"}, "notes_on_the_results": {"notes": ["Every transition is moved up by 0.91 eV, which makes the least direct gap 2.11 eV, as in HSE06. The band gap in HSE06 is 2.03 eV, and without phonons nothing is absorbed between the two.", "The transition across r²SCAN's least direct gap, at a point near k = (0.5, 0, −0.54), is weak: its Kane energy 2|p|²/m is 0.10 eV, as a mean over polarisations. The first transition at that point whose mean Kane energy is 1 eV or more lies 0.42 eV higher.", "Some polarisation reaches 1 per μm at 2.11 eV, and at 2.59 eV all of them do, a spread of 0.48 eV. The first polarisation lies along b and the last at 43° from c, 90° apart. In between, the strongest absorption falls back to 2.0 per μm, at 2.40 eV.", "Up to 9 eV, the mean ε₂, smoothed, has a peak of 6.3 at 3.3 eV.", "The mean index rises by 0.3669 from 656 to 486 nm, for an Abbe number of 4.7, which doesn't count, since the crystal absorbs at or near those wavelengths.", "Sunlight (AM1.5G) offers 14.0 mA/cm² above the band gap of 2.03 eV, of which a film 500 nm thick on a mirror, with no reflection at its front, absorbs 10.4 by direct transitions. With only the radiative loss of a perfect absorber with that gap, a film's efficiency would be 16.5%.", "Spin–orbit coupling, which is left out, narrows the least direct gap by 0.11 eV, and may move the onsets by as much. The absorption at 589 nm could then be much stronger."]}, "run_times": {"this_property": ["HSE06 single point with band energies (10 atoms, 105 k-points, bands at 9 k-points): 59 s on 16 vCPUs (AMD EPYC).", "r²SCAN single point with independent-particle optics, 2 runs (10 atoms, 5×5×5 k-mesh): 27 s (1 k-point for the optics, 14 empty bands) and 8.2 min (34 empty bands) on 4 vCPUs (AMD EPYC).", "Together these used 50 vCPU-minutes."]}}